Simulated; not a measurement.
{"formula": "BaFe2Al9", "space_group": "P6/mmm", "property": "electric field gradients and quadrupole couplings", "method": {"name": "r²SCAN", "program": "dft", "known_error": "In our tests on 74 crystals, none a known magnet or with a U, 83 quadrupole couplings lay typically 10% from the measured ones, but small ones can be far off, and in four salts with nearly degenerate d orbitals Fe's Mössbauer splittings were mostly 1.6 to 3 times too large."}, "notes": ["The gradients are for atoms at rest. Vzz is the tensor's principal value of largest size. A coupling is the size of eQVzz/h, for the isotope's tabulated quadrupole moment Q (Stone, IAEA, INDC(NDS)-0833, 2021). A site's number counts its element's sites in the structure's order.", "The gradients are those of the magnetic state, whose order, uneven filling of the orbitals or slight distortion can give a site a gradient or an asymmetry that the structure's symmetry forbids. Where it makes a site's atoms differ, the largest is given. An NQR line leaves out the hyperfine field of that order, which would split it.", "The remaining notes are on the crystal's structure and ground state.", "r²SCAN can give a metal moments that are too large, or that the real one lacks, and can choose the wrong order."], "caution": "Some of these results are doubtful; see the notes after them.", "structure": {"cell": {"a": 7.979, "c": 3.936}, "sites": [["Ba", "1a", 0, 0, 0], ["Fe", "2c", "1/3", "2/3", 0], ["Al", "3f", 0.5, 0, 0], ["Al", "6m", 0.2169, 0.4338, 0.5]], "relaxed_in": "r²SCAN", "starting_structure": "a calculated one from the Materials Project"}, "values": {"sites": {"Ba": {"Vzz_1e21_V_per_m2": -0.88, "asymmetry": 0.0, "isotope": "137Ba", "quadrupole_coupling_size_MHz": 5.04, "highest_NQR_line_MHz": 2.52}, "Fe": {"Vzz_1e21_V_per_m2": 2.05, "asymmetry": 0.0}, "Al1": {"Vzz_1e21_V_per_m2": -6.11, "asymmetry": 0.32, "Vzz_axis": "at right angles to c (towards a neighbouring Fe)", "isotope": "27Al", "quadrupole_coupling_size_MHz": 21.6, "highest_NQR_line_MHz": 6.37}, "Al2": {"Vzz_1e21_V_per_m2": 1.41, "asymmetry": 0.65, "Vzz_axis": "at right angles to c", "isotope": "27Al", "quadrupole_coupling_size_MHz": 4.99, "highest_NQR_line_MHz": 1.4}}}, "ground_state": {"method": "r²SCAN", "program": "dft", "energy_above_hull_meV_per_atom": 0, "magnetic_order": "antiferromagnetic"}, "notes_on_the_results": {"notes": ["By Löwdin's projections, Al1's p orbital along the axis of Vzz holds 0.88 electrons, and the two across it 0.64 each on average; Al2's p orbital along the axis of Vzz holds 0.68 electrons, and the two across it 0.75 each on average. These counts move charge from anions to cations, so they compare only between sites with like neighbours, and to about 0.03 electron. They can explain a change of tens of percent in a gradient, but no smaller one.", "At Ba and Fe, a coarser mesh of k-points may change the gradient by up to a quarter, or by 0.04 × 10²¹ V/m² where it is small."]}, "run_times": {"this_property": ["r²SCAN single point with electric field gradients, 2 runs (24 atoms, spin-polarised): 34 s (7×7×7 k-mesh) and 39 s (8×8×8 k-mesh) on 16 vCPUs (AMD EPYC).", "r²SCAN single point (24 atoms, 7×7×7 k-mesh, spin-polarised): 33 s on 16 vCPUs (Intel Xeon).", "Together these used 28 vCPU-minutes."]}}